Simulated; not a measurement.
{"formula": "Y12Co6Au", "space_group": "Im-3", "property": "magnetic moments under pressure", "method": {"name": "r²SCAN, from cells of slightly less and more volume with the shape and atoms relaxed, at 0 K", "program": "dft", "known_error": "In our tests of r²SCAN on three strongly magnetic metals, the net moment's fall with pressure was within 12% of the measured one in two of them, but three times too small in YFe₂, and in 29 crystals whose d ln m/d ln V was 1 or more, another meta-GGA found no magnetic order in half, and typically differed by a factor of two in the rest."}, "notes": ["The values leave out spin–orbit coupling.", "The remaining notes are on the crystal's structure and ground state.", "r²SCAN puts the magnetic metals Cr, Fe and Co too low in energy beside many of their compounds, so one that has been made can seem unstable, most of all where that element is among its competing phases.", "r²SCAN can give a metal moments that are too large, or that the real one lacks, and can choose the wrong order."], "caution": "Some of these results are doubtful; see the notes after them.", "values": {"log_moment_slope_with_log_volume": 3.69, "hydrostatic_bulk_modulus_GPa": 51.1}, "structure": {"cell": {"a": 9.66}, "sites": [["Y", "24g", 0, 0.1916, 0.3002], ["Co", "12e", 0.1118, 0, 0.5], ["Au", "2a", 0, 0, 0]], "relaxed_in": "r²SCAN", "starting_structure": "a calculated one from the Alexandria database"}, "ground_state": {"method": "r²SCAN", "program": "dft", "energy_above_hull_meV_per_atom": 52, "magnetic_order": "ferrimagnetic"}, "notes_on_the_results": {"notes": ["With 2% less and more volume (steps of 0.02 in ln V), and the shape and atoms relaxed, in the same magnetic order, the pressure changes by +1.06 and −0.98 GPa, which is a bulk modulus of 51.1 GPa.", "The integral of the spin density's size, which is 0.65 μB per atom, changes by −7.92% when squeezed and by +6.83% when stretched, so d ln m/d ln V is 3.69. The net moment changes by −0.005 and −0.073 μB per formula unit.", "Its elastic constants didn't settle whether the structure is mechanically stable, and these results are for it with its symmetry kept."]}, "run_times": {"this_property": ["r²SCAN relaxation in a fixed cell, 3 runs (19 atoms, 6×6×6 k-mesh, spin-polarised): from 20 s (2 steps) to 76 s (4 steps) on 16 vCPUs, summing to 2.3 min."]}}